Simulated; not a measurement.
{"formula": "Ba2SrO3", "space_group": "Immm", "property": "point defect", "of": {"defect": "Li on Sr's site"}, "method": {"name": "DD-RSH-CAM supercell at one k-point, with the atoms held where r²SCAN left them after a search in PBEsol, and corrected for its size", "program": "VASP 6.6.1, with our DFT code for the band gap and the permittivities, and pydefect 0.10.1 for the correction", "known_error": "Four deep acceptors' levels were 0.4 to 1.2 eV deeper than measured."}, "notes": ["Charges from +1 to −1 were calculated, in a supercell of 54 atoms whose images lie 11.4 Å apart. There, at one mean-value k-point, away from Γ, VASP relaxed ten defect structures with PBEsol, and then, with r²SCAN, the best at each charge that the defect held. A relaxation stops, often at its first step in the second functional, once it is predicted to gain under 4 meV more in the first or 8 meV in the second, and that gain is counted. One that runs out of steps may have up to 50 meV left. The size correction (after Kumagai and Oba) uses a static permittivity of 35 to 44 by axis.", "This Li has no valence electron left to give once the defect's charge is −1, so at +1 the further holes are on the host's atoms. Only the nearest neighbours are listed, so longer bonds may be left out.", "The remaining notes are on the crystal's structure and ground state.", "The gap in r²SCAN is typically 20 to 30% too narrow, by our tests."], "caution": "Some of these results are doubtful; see the notes after them.", "structure": {"cell": {"a": 3.813, "b": 5.417, "c": 11.556}, "sites": [["Ba", "4i", 0, 0, 0.3346], ["Sr", "2a", 0, 0, 0], ["O", "2d", 0.5, 0, 0.5], ["O", "4j", 0.5, 0, 0.154]], "relaxed_in": "r²SCAN", "starting_structure": "a calculated one from the Alexandria database"}, "values": {"host_band_gap_eV": 4.89, "stable_charges": [1, 0, -1], "transition_levels": [{"charges": "+1/0", "above_valence_band_eV": 1.28, "below_conduction_band_eV": 3.61}, {"charges": "0/-1", "above_valence_band_eV": 1.51, "below_conduction_band_eV": 3.39}]}, "ground_state": {"method": "r²SCAN", "program": "our DFT code", "energy_above_hull_meV_per_atom": 21, "magnetic_order": "none"}, "notes_on_the_results": {"notes": ["VASP then ran DD-RSH-CAM on three of the defect's structures and on the perfect cell, with the atoms held. Those are the states that were stable in r²SCAN or might become so, and the hybrid hasn't tested any other charge. The valence-band top is the perfect cell's highest level, moved by r²SCAN's step from its k-point to the true top, and the gap of 4.9 eV is DD-RSH-CAM's by our DFT code. DD-RSH-CAM's share of exact exchange falls from 100% at short range to 26% at long range, which is the inverse of the crystal's electronic permittivity, and is half way between at 0.4 Å.", "As the Fermi level rises through the gap, the defect's charge goes from +1 to 0, then −1. (+1/0) lies 1.28 eV above the valence-band top and 3.61 eV below the conduction-band bottom. (0/−1) lies 1.51 eV above the valence-band top and 3.39 eV below the conduction-band bottom.", "Counting from the valence-band top, the study from r²SCAN's energies, in HSE06's gap of 3.5 eV, has (+1/0) unsettled at 0.28 eV; (0/−1) at 0.52 eV. That puts (0/−1) 3.03 eV below HSE06's conduction-band bottom. That study's energy at a charge of 0 isn't plain r²SCAN's, whose self-interaction tends to spread a carrier. The trapped hole's energy is taken from its orbital, as calculated in the same structure without that carrier.", "At a charge of −1, it has 3 O at 1.95 to 2.76 Å, where Sr had 6 O at 2.61 to 2.71 Å (of which 3 O are now 3.38 to 3.66 Å away), and lies 0.9 Å off the site. At a charge of 0, with one unpaired electron and 84% of the atoms' spin on one O, it has 3 O at 1.93 to 2.91 Å, where Sr had 6 O at 2.61 to 2.71 Å (of which 3 O are now 3.24 to 3.76 Å away), and lies 0.9 Å off the site. At a charge of +1, it has 4 O at 2.08 to 2.46 Å, where Sr had 6 O at 2.61 to 2.71 Å (of which 2 O are now 3.03 to 3.06 Å away), and lies 0.4 Å off the site, and 2 O atoms have moved 1.0 to 1.1 Å towards the defect's site, and two O have formed a bond of 1.53 Å.", "At a charge of +1, DD-RSH-CAM leaves a force of 1.1 eV/Å, net of any in the perfect cell, on an atom, so that state might gain up to some tenths of an eV by relaxing. With self-interaction taken out, the study in r²SCAN traps a hole 0.52 eV from the valence-band top, at a charge of 0. Methods can differ by half an eV or more on such a carrier, even on one structure.", "The charge 0 is stable by only 0.11 eV, which is within this method's error, so it may not be stable at all. In our tests on nine oxides of Zn, Cd or main-group metals, DD-RSH-CAM's gap was always wider than the measured one, by 0.7 eV on average. So this gap may be too wide, and levels may lie nearer one edge or both than is given.", "Another form of this crystal is 2 meV per atom lower, so this one may be unstable to a distortion that this supercell can't hold."]}, "run_times": {"this_property": ["Our DFT code, r²SCAN DFPT permittivity and Born charges with their ground state (6 atoms, 128 k-points, further k-points of its own for the field's response): 19 s on 4 vCPUs (AMD EPYC).", "Our DFT code, RPA@r²SCAN dielectric matrix at one q-point with its ground state (6 atoms, 9 k-points, 1,071 empty bands, 150 eV screening cutoff): 14 s on 16 vCPUs (AMD EPYC).", "Our DFT code, DD-RSH-CAM single point (6 atoms, 72 k-points): 23 s on 16 vCPUs (AMD EPYC).", "Our DFT code, r²SCAN single point (6 atoms, 72 k-points): 7 s on 4 vCPUs (AMD EPYC).", "Our DFT code, HSE06 single point (6 atoms, 72 k-points): 13 s on 16 vCPUs (AMD EPYC).", "Our DFT code, r²SCAN single point with band energies (6 atoms, 144 k-points, bands at 4 k-points): 7 s on 4 vCPUs (AMD EPYC).", "Our DFT code, r²SCAN DFPT Γ-point phonons, permittivity and Born charges with their ground state (6 atoms, 128 k-points, further k-points of its own for the field's response): 13 s on 16 vCPUs (AMD EPYC).", "pydefect, finite-size charge corrections, 16 runs: 2 to 3 s each on 4 vCPUs, summing to 35 s.", "Its runs, timed or not, include those on the perfect crystal, and the semilocal search for the defect's structures."]}}